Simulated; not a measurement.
{"formula": "ScGaCr2O6", "space_group": "R3", "property": "magnetic ordering temperature, exchange couplings and magnons", "method": {"name": "r²SCAN+U (U = 1 eV on Cr) fit to collinear orders' energies, with a classical Monte Carlo", "program": "The DFT code and UppASD 6.0.2", "known_error": "On oxides and fluorides with a U it was mostly too low, and came within a quarter of the measured ordering temperature for 7 of 9 in our first test but only 1 of 11 in a second, where it gave 0.1 to 2 times the measured one, and it was far too high for a ferromagnetic iodide."}, "notes": ["The couplings are from the energies of collinear orders, with the relaxed crystal held. 14 runs were made, in cells of up to 20 atoms. The k-meshes have 49 to 98 points.", "The magnons are from linear spin-wave theory without anisotropy.", "The Curie–Weiss temperature is much rougher than an ordering temperature, and can have the wrong sign where couplings compete.", "A coupling's neighbours are the number of such pairs that an atom of its first site has, on average.", "With the same couplings, quantum spins S would have mean-field and Curie–Weiss temperatures (S + 1)/S times as large as these classical ones.", "With a U the couplings and magnons may still be too strong. Classical spins order too low, which can hide that in the temperature.", "An element's sites are numbered as they come in the structure.", "The remaining notes are on the crystal's structure and ground state.", "In our tests on oxides, the gap in r²SCAN with a U missed measured ones by 0.5 eV on average, and was about as often too wide as too narrow.", "r²SCAN+U can choose the wrong magnetic order, or give one to a crystal that really has none."], "structure": {"cell": {"a": 5.079, "c": 13.655}, "sites": [["Sc", "3a", 0, 0, 0], ["Ga", "3a", 0, 0, 0.4956], ["Cr", "3a", 0, 0, 0.291], ["Cr", "3a", 0, 0, 0.7926], ["O", "9b", 0.0033, 0.3103, 0.8868], ["O", "9b", 0.0204, 0.7155, 0.39]], "relaxed_in": "r²SCAN+U (U = 1 eV on Cr)", "starting_structure": "a calculated one from the Alexandria database"}, "values": {"curie_temperature_K": 23, "mean_field_temperature_K": 37, "curie_weiss_temperature_K": 37, "model_keeps_the_order": true, "magnon_bandwidth_meV": 15, "spin_wave_stiffness_meV_Å2": 10.0, "exchange_stiffness_pJ_per_m": 0.24, "mean_spins_with_what_they_induce_μB": {"Cr1": 3.0, "Cr2": 3.0}, "chief_couplings": [{"pair": "Cr1–Cr2", "distance_Å": 3.7, "neighbours": 3, "J_meV": 2.56}, {"pair": "Cr1–Cr2", "distance_Å": 3.73, "neighbours": 3, "J_meV": 1.39}, {"pair": "Cr1–Cr2", "distance_Å": 6.28, "neighbours": 3, "J_meV": -0.09}, {"pair": "Cr1–Cr1", "distance_Å": 5.08, "neighbours": 6, "J_meV": -0.1}, {"pair": "Cr1–Cr1", "distance_Å": 5.41, "neighbours": 6, "J_meV": -0.28}, {"pair": "Cr2–Cr2", "distance_Å": 5.08, "neighbours": 6, "J_meV": -0.19}, {"pair": "Cr2–Cr2", "distance_Å": 5.41, "neighbours": 6, "J_meV": -0.14}]}, "ground_state": {"method": "r²SCAN+U", "program": "dft", "energy_above_hull_meV_per_atom": 38, "magnetic_order": "ferromagnetic"}, "notes_on_the_results": {"notes": ["They are fitted to E = −Σ J e·e over pairs of unit vectors, so a positive J favours parallel spins. There are 7 couplings, out to 6.3 Å, which take in those of longer bonds. The fit misses the energies by 0.02 meV per spin, where those energies span 12 meV per spin.", "All of one atom's couplings add up to: Cr1 +9.32, Cr2 +9.66 meV.", "In the model this order is stable against every small turn, so no spiral, canting or other order lies lower."]}, "run_times": {"this_property": ["r²SCAN+U single point, 7 runs (spin-polarised): from 10 s (10 atoms, 98 k-points) to 21 s (20 atoms, 49 k-points) on 4 vCPUs (AMD EPYC), summing to 1.9 min.", "r²SCAN+U single point, 7 runs (20 atoms, spin-polarised): from 13 s (54 k-points) to 24 s (60 k-points) on 16 vCPUs (AMD EPYC), summing to 2.0 min.", "UppASD, classical Heisenberg Monte Carlo temperature scan with the model's ground state and spin waves (2 spins and 21 couplings per cell, supercells of some thousands of spins): 22 s on 16 vCPUs (AMD EPYC).", "Together these used 46 vCPU-minutes."]}}